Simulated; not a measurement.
{"formula": "TeO2", "space_group": "Fdd2", "property": "pair of antisites", "of": {"defect": "O and Te on each other's sites", "ends_as": "another defect, in which an exchanged atom lies far from the site that it was given", "charge": 0}, "method": {"name": "r²SCAN supercell, relaxed in a fixed cell", "program": "our DFT code", "known_error": "It wasn't checked against measurement; in our tests larger cells changed it by up to 0.52 eV, and may change it by more where the two atoms aren't neighbours or leave their sites."}, "notes": ["Two nearby atoms of unlike elements, from among O and Te, were exchanged in a supercell of 72 atoms that repeats every 10.4 Å, and all atoms were relaxed in the fixed cell.", "Only the neutral defect was calculated, though in a crystal with a gap a charged one may cost less.", "The values leave out spin–orbit coupling.", "The remaining notes are on the crystal's structure and ground state.", "The gap in r²SCAN is typically 20 to 30% too narrow, by our tests."], "caution": "Some of these results are doubtful; see the notes after them.", "structure": {"cell": {"a": 8.207, "b": 10.389, "c": 4.496}, "sites": [["Te", "8a", 0, 0, 0], ["O", "16b", 0.1015, 0.1879, 0.9641]], "relaxed_in": "r²SCAN", "starting_structure": "a calculated one from the Alexandria database"}, "values": {"energy_to_exchange_two_nearby_atoms_eV": 5.89}, "ground_state": {"method": "r²SCAN", "program": "our DFT code", "energy_above_hull_meV_per_atom": 15, "magnetic_order": "none"}, "repeats": [{"of": "a swap", "report": ["Swap, by VASP in r²SCAN, with the atoms where our DFT code left them: 5.92 eV.", "It ran on the relaxation's k-points, where it gave 5.92 eV, and takes the first calculation's correction for finer ones. Its own bands weren't checked for crowding by electrons or holes.", "The repeat keeps the first calculation's atoms and supercell, so it doesn't show whether a lower form was missed, or test the supercell's size."]}], "notes_on_the_results": {"notes": ["The cheapest pair is O–Te (2.13 Å), whose exchange takes 5.89 eV.", "The exchanged Te ends 1.0 Å and the exchanged O ends 1.9 Å from the site that it was given, so the energy is that of what the swap turns into, and not of a plain pair of antisites. The distances that shorten by 0.4 Å or more, to under 3.6 Å, are 1 O–Te from 2.68 to 1.85 Å, 1 O–Te from 3.08 to 2.14 Å, 1 O–O from 1.89 to 1.48 Å, 1 O–Te from 3.50 to 2.44 Å, 2 O–Te from 3.11 to 2.68 Å, 1 O–Te from 4.68 to 2.87 Å and 14 more, which may include new bonds. In all, 5 O and 1 Te move by 0.8 to 1.9 Å.", "The crystal's gap in r²SCAN is 3.56 eV, and the swap leaves 2.0 electrons in it, about 0.4 eV above the valence band, and 2.0 empty states in it, about 2.6 eV above the valence band. Further filled levels lie up to about 0.1 eV above the valence band.", "A learned potential (PET-OMat) gave DFT its first guesses, and found no other low minimum by pushing the atoms around this pair, leaving aside any in which it goes back. Also relaxed: O–Te (1.89 Å), 0.34 eV higher. The relaxation kept any symmetry that the pair has, which may be all that stops its atoms from going back.", "The remaining notes are on the crystal's structure and ground state.", "The crystal lies 15 meV per atom above another structure of this formula, a measured one (COD 1520934) in space group P2_12_12_1.", "Another structure of this formula, a measured one (COD 1530871) in space group P4_32_12, lies 14 meV per atom below the crystal."]}, "run_times": {"this_property": ["The learned potential PET-OMat, relaxations of a supercell with an antisite pair (72 atoms, 2 defect positions): 1.8 min on 16 vCPUs (Intel Xeon).", "Our DFT code, r²SCAN relaxation in a fixed cell, 3 runs (72 atoms, 8 k-points): from 61 s (7 steps) to 3.0 min (18 steps) on 16 vCPUs (Intel Xeon), summing to 5.6 min.", "Our DFT code, r²SCAN single point, 5 runs (72 atoms): from 43 s (16 k-points) to 74 s (8 k-points, spin-polarised) on 16 vCPUs (Intel Xeon), summing to 5.2 min.", "Our DFT code, r²SCAN single point, 2 runs (6 atoms): 8 s (192 k-points) and 9 s (96 k-points) on 4 vCPUs (Intel Xeon).", "Together these used 3.4 vCPU-hours.", "Its runs, timed or not, include those on the perfect crystal."]}}